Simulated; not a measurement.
{"formula": "TiO2", "space_group": "P4_2/mnm", "property": "point defect", "of": {"defect": "Ce on Ti's site"}, "method": {"name": "r²SCAN supercell at one k-point, searched from several starting structures in PBEsol, corrected for its size, and set against HSE06's band edges", "program": "VASP 6.6.1, with our DFT code for the band edges and the permittivity, and pydefect 0.10.1 for the correction", "known_error": "Levels of a 4f shell weren't checked against measurement, but in r²SCAN Eu's lay 1.1 and 2.9 eV nearer the valence band, in two crystals, than an empirical model of spectra puts them; formation energies were 0.5 eV off for Schottky and Frenkel pairs, nearly all in halides, and a like calculation of neutral oxygen vacancies was 0.8 eV off."}, "notes": ["Charges from +2 to −2 were calculated, in a supercell of 78 atoms whose images lie 9.7 Å apart. There, at one mean-value k-point, away from Γ, VASP relaxed 22 defect structures with PBEsol, and then, with r²SCAN, the best at each charge that the defect held. A relaxation stops, often at its first step in the second functional, once it is predicted to gain under 4 meV more in the first or 8 meV in the second, and that gain is counted. One that runs out of steps may have up to 50 meV left. The size correction (after Kumagai and Oba) uses a static permittivity of over 200.", "Where Ce has a partly filled d or f shell, its levels are less sure, since r²SCAN misplaces such a shell. Spin–orbit coupling is left out, though it is strong in the f shell of Ce.", "O₂ is taken as no richer than at 1000 K and 1 bar, and all else is at 0 K.", "An electron that might trap itself beside it wasn't sought. This Ce has no valence electron left to give once the defect's charge is 0, so at +2 the further holes are on the host's atoms. Only the nearest neighbours are listed, so longer bonds may be left out. In such a compound of Ti, HSE06's gap may be too wide as well as too narrow, and the levels' depths err with it. The edges' error also passes into the formation energies of charged states, and of those with a shallow or localised carrier.", "The remaining notes are on the crystal's structure and ground state.", "A real form can lie above another if it is made at high pressure or temperature. DFT can also misrank two forms, as r²SCAN puts rutile above anatase, and hcp Co above bcc.", "The gap in r²SCAN is typically 20 to 30% too narrow, by our tests."], "caution": "Some of these results are doubtful; see the notes after them.", "structure": {"cell": {"a": 4.597, "c": 2.954}, "sites": [["Ti", "2a", 0, 0, 0], ["O", "4f", 0.3046, 0.3046, 0]], "relaxed_in": "r²SCAN", "starting_structure": "a measured one from the Crystallography Open Database"}, "values": {"host_band_gap_eV": 3.38, "stable_charges": [0], "further_charges_may_be_stable": true, "transition_levels": [], "formation_energy_with_fermi_level_at_valence_band_top_eV": {"0": 1.83}, "formation_energy_with_fermi_level_in_mid_gap_eV": 1.83, "growth_for_these_energies": {"favours_the_defect": "most", "chemical_potentials_from_elements_at_0_K_eV": {"Ce": -8.99, "Ti": -7.74}, "in_equilibrium_with": ["solid CeTi₂O₆ from the Materials Project"]}}, "ground_state": {"method": "r²SCAN", "program": "our DFT code", "energy_above_hull_meV_per_atom": 14, "magnetic_order": "none"}, "notes_on_the_results": {"notes": ["Aligned by the mean electrostatic potential, HSE06's valence-band top lies 0.62 eV below r²SCAN's, and its conduction-band bottom 0.57 eV above r²SCAN's, whose gap is 2.19 eV with the supercell's settings. Unless it is said below, a deep level stays put while those edges move, so its depth changes by that edge's shift.", "With r²SCAN, VASP also ran the states that are stable or nearly so in a larger supercell, of 192 atoms whose images lie 13.0 Å apart, but at a charge of +1, a carrier that was held in the first cell didn't stay localised there. So they all keep the first cell's energies, of which that state's is less sure than usual.", "At a charge of 0, it has 6 O at 2.15 to 2.20 Å, where Ti had 6 O at 1.95 to 1.98 Å. At a charge of +2, it has 6 O at 2.07 to 2.35 Å, where Ti had 6 O at 1.95 to 1.98 Å, and lies 0.6 Å off the site, and one O atom has moved 1.0 Å off its site, and two O have formed a bond of 1.46 Å.", "The last two holes at a charge of +2 were also put into the perfect crystal, with their distortion, and relaxed as the defect was. Their level there is 0.17 eV above the valence-band top. The defect's own level can't be set directly against that, since its size correction puts the whole charge at the guest. With the guest and the pair corrected as two point charges instead, the defect binds each hole 0.12 eV less deeply than the perfect crystal does. The crystal may also hold a deeper pair of another kind, which wasn't sought.", "These further numbers aren't settled. By r²SCAN's own states, at +2, +1 and 0, (+2/+1) lies 0.11 eV inside the conduction band. A carrier in a wide orbital is counted from its band edge there, and moves with it from r²SCAN to HSE06. The energy of so spread an electron depends on the cell. At its one k-point, the perfect crystal's lowest empty level lies 0.20 eV above the conduction-band bottom.", "At a charge of +2 the last two holes are bound hardly more deeply, if at all, than a pair that the perfect crystal holds by itself. So they may well be the host's, and that charge isn't counted. Whether a charge more positive than 0 is stable isn't known, since that turns on an energy that this method can't give.", "These numbers aren't settled, and are only for information. With the Fermi level at the valence-band top, the formation energy came out at 1.67 eV at a charge of +2. Counted from the valence-band top, the runs put the level (+2/0) at 0.08 eV.", "This defect has settled charges or levels only in r²SCAN, so no other functional confirms them.", "The remaining notes are on the crystal's structure and ground state.", "The crystal lies 14 meV per atom above another structure of this formula, a measured one (COD 7206075) in space group I4_1/amd."]}, "run_times": {"this_property": ["Our DFT code, r²SCAN single point (6 atoms, 144 k-points): 5 s on 4 vCPUs (AMD EPYC).", "Our DFT code, HSE06 single point with band energies (6 atoms, 200 k-points, bands at 3 k-points): 17 s on 16 vCPUs (AMD EPYC).", "Our DFT code, r²SCAN single point with band energies (6 atoms, 490 k-points, bands at 4 k-points): 9 s on 4 vCPUs (Intel Xeon).", "Our DFT code, r²SCAN DFPT Γ-point phonons, permittivity and Born charges with their ground state (6 atoms, 216 k-points, further k-points of its own for the field's response): 23 s on 4 vCPUs (AMD EPYC).", "Our DFT code, r²SCAN DFPT Γ-point phonons with their ground state (6 atoms, 882 k-points): 14 s on 16 vCPUs (AMD EPYC).", "pydefect, finite-size charge corrections, 30 runs: 2 to 3 s each on 4 vCPUs, summing to 80 s.", "Its runs, timed or not, include those on the perfect crystal, and any on an element, but not those behind its hull of competing phases."]}}